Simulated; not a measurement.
{"formula": "Y3InTe2", "space_group": "Immm", "property": "plasma frequency and Fermi velocity", "method": {"name": "r²SCAN+rVV10", "program": "The DFT code and BoltzTraP2 26.3.1", "known_error": "In our tests on 28 metals, its plasma frequencies missed the measured ones by 13% in the median and were mostly too high, most of all in the magnets Fe and FeSn, at 1.7 and 2.6 times the measured."}, "notes": ["BoltzTraP2 interpolated the bands from 210 irreducible k-points. The sums over the Fermi surface are at 300 K, without spin–orbit coupling. The plasma frequency is Drude's, unscreened. All electrons are taken to have one mean free path λ, which isn't calculated. Correlations that make electrons heavier are left out."], "structure": {"cell": {"a": 4.239, "b": 6.17, "c": 13.441}, "sites": [["Y", "2a", 0, 0, 0], ["Y", "4i", 0, 0, 0.3377], ["In", "2d", 0.5, 0, 0.5], ["Te", "4j", 0.5, 0, 0.1694]], "relaxed_in": "r²SCAN+rVV10", "starting_structure": "a calculated one from the Alexandria database"}, "values": {"plasma_frequency_eV": 2.56, "rms_fermi_velocity_1e5_m_per_s": 5.77, "resistivity_times_mean_free_path_1e-16_ohm_m2": 44.0, "lowest_plasma_frequency_eV": 2.11, "highest_plasma_frequency_eV": 2.76, "resistivity_times_mean_free_path_along_best_axis_1e-16_ohm_m2": 37.6, "resistivity_times_mean_free_path_along_worst_axis_1e-16_ohm_m2": 61.2}, "ground_state": {"method": "r²SCAN+rVV10", "program": "dft", "energy_above_hull_meV_per_atom": 20, "magnetic_order": "none"}, "notes_on_the_results": {"notes": ["The plasma frequency is 2.76 eV along a, 2.75 along b and 2.11 along c, with a root mean square of 2.56. On their own k-mesh, these sums have 0.22 states per eV and atom at the Fermi level.", "The resistivity times λ is 37.6 × 10⁻¹⁶ Ω m² along a, 39.7 along b and 61.2 along c, with a harmonic mean of 44.0."]}, "run_times": {"this_property": ["r²SCAN+rVV10 single point with band energies (6 atoms, 243 k-points, bands at 93 k-points): 12 s on 4 vCPUs (AMD EPYC).", "r²SCAN+rVV10 single point with band energies, 2 runs (6 atoms, 243 k-points): 8 s (bands at 210 k-points) and 10 s (bands at 320 k-points) on 16 vCPUs (AMD EPYC).", "BoltzTraP2, band interpolation and Boltzmann transport, 2 runs (6 atoms, 5 bands): 4 s (210 irreducible k-points) and 5 s (93 irreducible k-points) on 4 vCPUs (Intel Xeon).", "Together these used 6.2 vCPU-minutes."]}}